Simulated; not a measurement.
{"formula": "Sc2TeS", "space_group": "P6_3/mmc", "property": "relaxed structure and formation energy", "method": {"name": "r²SCAN", "program": "dft", "known_error": "On compounds other than oxides and halides in our tests, it missed measured formation enthalpies by 0.06 eV per atom and volumes by 1.6% on average. Its competing phases and elements may have used one too. Put on one zero, their energies agreed within 0.13 meV per atom in nine of ten, but about one magnetic run in fifty ended in another state."}, "notes": ["A learned potential took the relaxation's first steps, and DFT finished it. No distortion of lower symmetry was looked for, except any that an order of spins or orbitals brings, so the crystal may be unstable against one.", "The values with spin–orbit coupling rest on a further run, with no atom moved. All the others leave it out.", "The hull is built from a list of measured and predicted phases of these elements, in the same method. Most of those were relaxed by a learned potential and then loosely by DFT, which in a few left the potential's cell as it was.", "In our tests the cohesive energies of 22 transition metals missed by 0.4 eV per atom on average, and a compound carries its elements' errors in proportion.", "The states at the Fermi level are averaged over about 0.1 eV.", "The formation energy is relative to hcp Sc (ferromagnetic in r²SCAN, unlike the real metal; the moments lower it by about 40 meV per atom), trigonal Te and orthorhombic S₈."], "caution": "Some of these results are doubtful; see the notes after them.", "values": {"formation_energy_eV_per_atom": -1.759, "energy_above_hull_meV_per_atom": 0, "cohesive_energy_eV_per_atom": 5.08, "band_gap_eV": 0.0, "states_at_fermi_level_per_eV_per_atom": 0.31, "unenhanced_sommerfeld_coefficient_mJ_per_K2_per_mol_of_atoms": 0.73, "density_g_per_cm3": 4.93, "volume_Å3_per_atom": 21.03, "magnetic_order": "none", "formation_energy_with_spin_orbit_eV_per_atom": -1.754, "band_gap_with_spin_orbit_eV": 0.0, "states_at_fermi_level_with_spin_orbit_per_eV_per_atom": 0.31, "dimensions_of_bonding": 3, "is_polar": false, "nearest_neighbours_Å": {"Sc–S": 2.59, "Sc–Te": 2.96}, "neighbours": {"Sc": "3 S at 2.59 Å, 3 Te at 2.96 Å and 3 Sc at 3.46 Å [ScS₃Te₃ octahedron, angles 81 to 96°]", "Te": "6 Sc at 2.96 Å", "S": "6 Sc at 2.59 Å"}, "lowest_mixture_of_other_formulas": [{"formula": "ScS", "space_group": "P6_3/mmc", "share_of_atoms": 0.5, "formation_energy_eV_per_atom": -2.123, "structure_is_by_analogy": true}, {"formula": "ScTe", "space_group": "P6_3/mmc", "share_of_atoms": 0.5, "formation_energy_eV_per_atom": -1.342, "structure_is_from": "the Materials Project"}], "energy_above_that_mixture_meV_per_atom": -26}, "structure": {"cell": {"a": 3.851, "c": 13.104}, "sites": [["Sc", "4f", "1/3", "2/3", 0.6012], ["Te", "2c", "1/3", "2/3", 0.25], ["S", "2a", 0, 0, 0]], "relaxed_in": "r²SCAN", "before_relaxation": {"source": "a guess, made by putting other elements into another crystal's structure, and relaxing or resizing it with learned potentials", "space_group": "P6_3/mmc", "cell": {"a": 3.852, "c": 13.067}, "sites": [["Sc", "4f", "1/3", "2/3", 0.6022], ["Te", "2c", "1/3", "2/3", 0.25], ["S", "2a", 0, 0, 0]]}}, "notes_on_the_results": {"notes": ["Learned potentials relaxed some other structures of this formula and put them higher, and DFT didn't calculate them, so one may still be lower. The nearest is in space group R3m, and is estimated to lie about 40 meV per atom higher.", "The relaxed crystal is itself among the listed phases, one built by analogy with a form of Sc₂CTe.", "No lower state came from starting with parallel spins."]}, "run_times": {"relaxation_and_ground_state": ["The learned potential PET-MAD, first guess at the structure, which DFT may not use (8 atoms): 14 s on 4 vCPUs (Intel Xeon).", "r²SCAN single point, 5 runs (8 atoms): from 6 s (243 k-points, light settings) to 12 s (676 k-points) on 4 vCPUs (AMD EPYC), summing to 42 s.", "r²SCAN relaxation (8 atoms, 300 k-points, 5 steps): 10 s on 4 vCPUs (AMD EPYC).", "r²SCAN single point with band energies (8 atoms, 300 k-points, bands at 123 k-points): 17 s on 4 vCPUs (AMD EPYC).", "r²SCAN single point with density of states (8 atoms, 192 k-points, 1,536-point k-mesh for the density of states): 7 s on 4 vCPUs (AMD EPYC).", "r²SCAN+SOC single point with density of states (8 atoms, 192 k-points, 1,536-point k-mesh for the density of states): 15 s on 16 vCPUs (AMD EPYC).", "Together these used 10 vCPU-minutes."]}}